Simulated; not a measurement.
{"formula": "BeSnAsP", "space_group": "I2_12_12_1", "property": "effective masses", "method": {"name": "r²SCAN without spin–orbit coupling or phonons, as the bare bands' conductivity masses, averaged over each edge's carriers at 300 K", "program": "The DFT code and BoltzTraP2 26.3.1", "known_error": "In our tests against HSE06 with spin–orbit coupling, r²SCAN's mean masses were 8% off for the electrons of 12 semiconductors and 13% off for the holes of nine, which were mostly too light."}, "notes": ["A carrier's mass is the harmonic mean over directions.", "The distance to the next band is the least at one k-point, among the states within 0.1 eV of the edge.", "Spin–orbit coupling on its heavy atoms can change the masses markedly.", "Coordinates of k are in the reciprocal axes of the conventional cell."], "structure": {"cell": {"a": 5.51, "b": 5.507, "c": 11.087}, "sites": [["Be", "4c", 0, 0.25, 0.132], ["Sn", "4c", 0, 0.25, 0.6268], ["As", "4b", 0.25, 0.4431, 0], ["P", "4a", 0.2026, 0, 0.25]], "relaxed_in": "r²SCAN", "starting_structure": "a calculated one from the Open Quantum Materials Database"}, "values": {"electron_mass_mₑ": 0.34, "electron_masses_by_direction_mₑ": {"along b": 0.24, "along a": 0.25, "along c": 1.7}, "electron_density_of_states_mass_mₑ": 0.72, "effective_density_of_conduction_states_at_300_K_per_cm3": 1.5e+19, "conduction_bottom_at": "near k = (0, 0, 0.69)", "distance_to_the_next_conduction_band_eV": 0.09, "hole_mass_mₑ": 0.33, "hole_masses_by_direction_mₑ": {"along a": 0.25, "along b": 0.37, "along c": 0.39}, "hole_density_of_states_mass_mₑ": 0.33, "effective_density_of_valence_states_at_300_K_per_cm3": 4.8e+18, "valence_top_at": "Γ", "distance_to_the_next_valence_band_eV": 0.08}, "ground_state": {"method": "r²SCAN", "program": "dft", "energy_above_hull_meV_per_atom": 8, "magnetic_order": "none"}, "notes_on_the_results": {"notes": ["The remaining notes are on the crystal's structure and ground state.", "At its size, the gap in r²SCAN is typically 20 to 40% too narrow, by our tests, and can be under half the real one."]}, "run_times": {"this_property": ["r²SCAN single point with band energies, 2 runs (8 atoms, 48 k-points): 6 s (bands at 1 k-point) and 19 s (bands at 65 k-points) on 4 vCPUs (AMD EPYC).", "r²SCAN single point with band energies, 5 runs (8 atoms, 48 k-points): from 7 s (bands at 259 k-points) to 20 s (bands at 320 k-points) on 16 vCPUs, summing to 64 s.", "BoltzTraP2, band interpolation and Boltzmann transport (8 atoms, 6 bands, 810 irreducible k-points): 33 s on 4 vCPUs (AMD EPYC).", "Together these used 21 vCPU-minutes."]}}